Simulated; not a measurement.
{"property": "segregation of a dopant, solute or vacancy to a planar fault", "host": "Al", "host_structure": "fcc", "fault": "intrinsic stacking fault on (1 1 1)", "guest": "Te on a site of Al", "series": ["Guests on sites of Al at the intrinsic stacking fault on (1 1 1) in fcc Al"], "definition": "A segregation energy is that of the cell with the guest at a site, less that with it at the reference, 12.7 Å from the fault's middle. A negative one means that the fault binds the guest.", "method": "r²SCAN in VASP 6.6.1, with plane waves and PAW, in a fixed periodic cell of 132 sites, in which the faults lie 25 Å apart and the guest 9.8 Å from its images. The learned potential PET-MAD, which knows no charge, relaxed 15 starts, with the guest or its neighbours pushed off each site. r²SCAN relaxed every atom, from each ideal site, with no shake to break a start's symmetry. It took the PAW files Al and Te_GW, and our own optimiser moved the atoms. Any Bader charges are critic2's, on VASP's grid, and any moments are within the PAW spheres. The plane waves had a cutoff of 350 eV, with Gaussian smearing of 0.2 eV, and energies are taken to zero width. It was relaxed on 4×4×1 k-points, and its energy is on 10×10×3. Each final structure was run with and without spin, on the coarser mesh, and the lower state kept. PBEsol and RPBE repeated the main sites as single points on r²SCAN's structures, at 350 and 350 eV. The structures were scaled by 1.007 for PBEsol and 1.018 for RPBE, which brings the pure host to that functional's own volume. There is no spin–orbit coupling, and no vibration or temperature. Neighbours are listed out to 3.44 Å, or to 1.22 times the nearest one's distance if that is more. The clean fault's and the perfect crystal's values are from smaller cells, with their own meshes and cutoffs.", "known_errors": "No segregation energy has been checked directly. The changes that they imply in an intrinsic fault's energy missed their check against four measured alloys of Cu and Ag, with 5 to 10% of solute: all fell, as measured, but the median error was 75% (8 mJ/m²), and the three of Cu fell too far. Wider or longer cells, or denser k-meshes, moved the energies of ten substitutional solutes in nonmagnetic elemental metals by 0.005 eV (5%) on average, and at most by 0.02. Larger cells weren't tried in compounds. A search with three times the starts and no symmetry changed one of 13 cases drawn at random, none of them an interstitial, by over 0.01 eV. That was Ni in TiN, by 0.06, which can leave its site in several directions. A metal's expansion is an estimate, corrected by the finer mesh's stress and a guessed stiffness, and can differ by 0.05 Å from its relaxed structure's. Any checks and tests that are quoted were made in another program, our DFT code, on like cells. On six nonmagnetic solutes in metals, the two programs' segregation energies differed on average by 0.005 eV (6%) in r²SCAN, and 0.006 (9%) in PBEsol and RPBE.", "segregation_energy_on_the_site_nearest_the_fault's_middle_eV": {"r2SCAN": -0.162, "PBEsol": -0.162, "RPBE": -0.162}, "agreement": "The methods agree on the sign. They span 0, or 0% of their mean size.", "sites": [{"height_ang": -1.17, "segregation_energy_eV": {"r2SCAN": -0.162, "PBEsol": -0.162, "RPBE": -0.162}, "r2SCAN": {"without_the_guest": {"stacking": "hexagonal", "neighbours_ang": "6 Al at 2.821, 3 Al at 2.832, 3 Al at 2.846"}, "neighbours_ang": "6 Al at 2.915, 3 Al at 2.929, 3 Al at 2.969", "move_off_the_site_ang": 0.03, "bader_charge_e": -1.5, "segregation_on_the_coarser_mesh_eV": -0.113}}, {"height_ang": -3.48, "segregation_energy_eV": {"r2SCAN": -0.033, "PBEsol": -0.032, "RPBE": -0.031}, "r2SCAN": {"without_the_guest": {"stacking": "cubic", "neighbours_ang": "3 Al at 2.816, 6 Al at 2.821, 3 Al at 2.832"}, "neighbours_ang": "9 Al at 2.916, 3 Al at 2.963", "move_off_the_site_ang": 0.03, "bader_charge_e": -1.6, "segregation_on_the_coarser_mesh_eV": 0.0}}, {"height_ang": -5.78, "segregation_energy_eV": {"r2SCAN": -0.023}, "r2SCAN": {"without_the_guest": {"stacking": "cubic", "neighbours_ang": "3 Al at 2.816, 9 Al at 2.821"}, "neighbours_ang": "6 Al at 2.915, 3 Al at 2.927, 3 Al at 2.951", "move_off_the_site_ang": 0.02, "bader_charge_e": -1.6, "segregation_on_the_coarser_mesh_eV": -0.011}}, {"height_ang": -10.39, "segregation_energy_eV": {"r2SCAN": 0.013}, "r2SCAN": {"without_the_guest": {"stacking": "cubic", "neighbours_ang": "12 Al at 2.822"}, "neighbours_ang": "6 Al at 2.915, 6 Al at 2.937", "move_off_the_site_ang": 0.0, "bader_charge_e": -1.6, "segregation_on_the_coarser_mesh_eV": 0.019}}, {"height_ang": -12.69, "role": "the reference", "stands_at_eV": 0.0, "r2SCAN": {"without_the_guest": {"stacking": "cubic", "neighbours_ang": "12 Al at 2.822"}, "neighbours_ang": "6 Al at 2.914, 6 Al at 2.937", "move_off_the_site_ang": 0.0, "bader_charge_e": -1.6}}], "change_in_the_fault's_energy_for_each_percent_of_those_sites_mJ_per_m2": {"about": "It's an estimate for dilute guests spread at random, with no segregation. One part sums the energies on the 6 atomic planes of Al nearest the fault, and is uncertain by about 1.8, from the reference alone. The other is from the clean fault's energies in our DFT code under biaxial strains of ±2%, as each per cent changes the lattice by +0.297%, taken as alike along all axes.", "r2SCAN": -10.2, "its_parts": {"from_the_sites": -10.2, "from_the_lattice": -0.1}}, "relaxation_volume_at_the_reference_from_the_cell's_pressure_r2SCAN_ang3": 14.2, "clean_fault_r2SCAN": {"energy_mJ_per_m2": 161, "expansion_along_the_normal_ang": 0.05, "volume_for_each_site_ang3": 15.9}, "perfect_crystal_r2SCAN": {"space_group": "Fm-3m (225)", "unstrained_cell_to_which_the_indices_refer": {"a_ang": 3.989, "b_ang": 3.989, "c_ang": 3.989, "alpha": 90.0, "beta": 90.0, "gamma": 90.0}, "bulk_modulus_at_fixed_shape_and_sites_GPa": 93}, "structures_r2SCAN": {"about": "The atoms are those nearest the guest, in Å from it, with z along the fault's normal.", "cell_ang": [[8.462, -4.885, 0.0], [0.0, 9.771, 0.0], [0.0, 0.0, 25.387]], "at_a_height_of_-1.17_ang": ["Te 0.000 0.000 0.000", "Al 1.475 2.514 0.034", "Al 2.915 0.021 0.034", "Al -1.439 -2.535 0.034", "Al 1.439 -2.535 0.034", "Al -2.915 0.021 0.034", "Al -1.475 2.514 0.034", "Al 1.472 0.850 -2.386", "Al 0.000 -1.700 -2.386", "Al -1.472 0.850 -2.386", "Al 1.457 0.841 2.447", "Al 0.000 -1.683 2.447", "Al -1.457 0.841 2.447", "Al -2.798 -1.616 -2.286", "Al 2.798 -1.616 -2.286", "Al 0.000 3.231 -2.286", "Al -2.798 -1.615 2.362", "Al 2.798 -1.615 2.362", "Al 0.000 3.231 2.362", "Al 0.000 0.000 4.697", "Al -4.215 -2.433 0.034", "Al 0.000 4.867 0.034", "Al 4.215 -2.433 0.034", "Al -1.411 -0.814 -4.625", "Al 0.000 1.629 -4.625", "Al 1.411 -0.814 -4.625", "Al 1.406 -4.103 -2.302", "Al -2.850 3.269 -2.302", "Al 1.407 -4.099 2.383", "Al -2.847 3.268 2.383"], "at_the_reference": ["Te 0.000 0.000 0.000", "Al 1.457 2.524 0.000", "Al 2.914 0.000 0.000", "Al -1.457 -2.524 0.000", "Al 1.457 -2.524 0.000", "Al -2.914 0.000 0.000", "Al -1.457 2.524 0.000", "Al 1.463 0.845 -2.402", "Al -1.463 -0.845 2.402", "Al 1.463 -0.845 2.402", "Al 0.000 -1.690 -2.402", "Al 0.000 1.690 2.402", "Al -1.463 0.845 -2.402", "Al 2.800 1.617 2.306", "Al -2.800 -1.617 -2.306", "Al 0.000 -3.233 2.306", "Al 2.800 -1.617 -2.306", "Al -2.800 1.617 2.306", "Al 0.000 3.233 -2.306", "Al -4.231 -2.443 0.000", "Al 0.000 -4.885 0.000", "Al -4.231 2.443 0.000", "Al 2.843 -3.267 2.322", "Al 1.408 -4.095 -2.322", "Al -1.408 4.095 2.322", "Al -2.843 3.267 -2.322", "Al 1.410 0.814 4.648", "Al -1.410 -0.814 -4.648", "Al 0.000 -1.628 4.648", "Al 1.410 -0.814 -4.648"]}, "run_times": ["r²SCAN relaxation of the perfect crystal, in VASP (1 atoms): 258 s on 16 vCPUs (AMD EPYC).", "r²SCAN relaxation of a fault, with single points of it and of the perfect crystal, in VASP (11 atoms): 968 s on 32 vCPUs (AMD EPYC).", "a search of a guest's sites and forms on the learned potential PET-MAD (132 atoms): 54 s on 16 vCPUs (AMD EPYC).", "r²SCAN runs of the wide cell without a guest, in VASP, 2 runs (132 atoms): 3,007 to 4,060 s each on 32 vCPUs (AMD EPYC).", "r²SCAN relaxation and single point of a guest at one site, in VASP, 5 runs (132 atoms): 3,244 to 4,707 s each on 32 vCPUs (AMD EPYC).", "PBEsol search for the perfect crystal's volume, in VASP (1 atoms): 50 s on 16 vCPUs (AMD EPYC).", "PBEsol single points on r²SCAN's structures, in VASP, 3 runs (132 atoms): 911 to 2,796 s each on 32 vCPUs (AMD EPYC, Intel Xeon).", "RPBE search for the perfect crystal's volume, in VASP (1 atoms): 55 s on 16 vCPUs (AMD EPYC).", "RPBE single points on r²SCAN's structures, in VASP, 3 runs (132 atoms): 1,552 to 2,449 s each on 32 vCPUs (AMD EPYC, Intel Xeon)."]}